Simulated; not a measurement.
{"formula": "Sc4GaAsSe2", "space_group": "P2/m", "property": "optical response and colour of a metal", "method": {"name": "r²SCAN", "program": "dft", "known_error": "In our tests on 21 metals, its reflectance near 633 nm missed the measured one by 4 percentage points in the median, but by 19 to 28 in copper, TiN and AuAl₂, and in an earlier test by 38 in VN."}, "notes": ["The spectrum is that of independent particles, without local fields or spin–orbit coupling. The free electrons' damping isn't calculated, but taken as 0.1 eV. The transitions between bands are smeared by 0.1 eV, and their lifetimes, which would smooth peaks and dips, are left out.", "A reflectance is a flat surface's at normal incidence, and the colour is that of its mirror reflection in daylight. They and ε are means over polarisations. The film is free-standing and has that mean ε, and the sunlight is AM1.5G. The sphere is far smaller than the wavelength, and a value for a range is a mean over photon energy.", "The lowest plasmon is taken as the first energy at which ε₁ rises through zero with an ε₂ under 2, or under 5 if that zero is sharp. The strongest peak of energy loss can lie far higher. Over 8 eV ε₁ often grazes zero, so the plasmon can be many eV wide, and another zero could have counted. Its energy hasn't been tested against measurement."], "values": {"unscreened_plasma_energy_of_free_electrons_eV": 2.56, "least_unscreened_plasma_energy_over_polarisations_eV": 2.38, "polarisation_of_plasmon_and_onset": "in the direction in which the crystal conducts best", "lowest_plasmon_eV": 17.47, "interband_onset_eV": null, "reflectance_percent": {"450 nm": 35, "550 nm": 38, "633 nm": 41, "650 nm": 41}, "permittivity_at_633_nm": {"ε1": 3.5, "ε2": 12}, "interband_ε2": {"0.5 eV": 33, "0.75 eV": 29, "1 eV": 19, "1.25 eV": 15, "1.5 eV": 14, "2 eV": 11, "3 eV": 9.2, "5 eV": 8.0}, "colour_CIELAB": {"L*": 68, "a*": 2, "b*": 3, "C*": 4}, "sunlight_absorbed_by_an_opaque_piece_percent": 56, "daylight_through_a_10_nm_film_percent": 40, "width_of_hyperbolic_range_eV": 0.0, "absorption_of_a_small_sphere_in_water_um2_per_um3": {"400 to 700 nm": 18, "700 to 1350 nm": 8.1}, "mean_interband_ε2_from_800_to_2500_nm": 22}, "structure": {"cell": {"a": 6.752, "b": 3.802, "c": 6.814, "beta": 108.71}, "sites": [["Sc", "2m", 0.2513, 0, 0.7647], ["Sc", "2n", 0.2487, 0.5, 0.2435], ["Ga", "1a", 0, 0, 0], ["As", "1e", 0.5, 0.5, 0], ["Se", "1f", 0, 0.5, 0.5], ["Se", "1g", 0.5, 0, 0.5]], "relaxed_in": "r²SCAN", "starting_structure": "a calculated one from the Alexandria database"}, "ground_state": {"method": "r²SCAN", "program": "dft", "energy_above_hull_meV_per_atom": 55, "magnetic_order": "none"}, "notes_on_the_results": {"notes": ["The free electrons' plasma energy is 2.56 eV (2.8 at 24° from a, 2.5 along b and 2.4 at 42° from c). The plasmon is given for light polarised in the direction in which the crystal conducts best. That polarisation's ε₁ first rises through zero at 0.46 eV, but with an ε₂ of 31 that is too damped to count as a plasmon. The lowest zero that is sharp, or has little loss, is the plasmon at 17.47 eV.", "Up to 8 eV, the mean ε₂ of the transitions between bands has a local peak of 35 at 0.6 eV. For light polarised in the direction in which the crystal conducts best, the ε₂ of the transitions between bands is already over 1 at 0.3 eV, the lowest energy that is looked at, so no onset is given. A clear window, in which it stays under 1 just above the plasmon, is looked for only where the plasmon lies under 5 eV.", "At 633 nm, depending on the polarisation, the reflectance runs from 40 to 43%, a contrast of 3 points.", "The absorption of a small sphere of it in water has no strong, clear peak between 0.5 and 5 eV, but rises to 43 μm² per μm³ by 5 eV. The sphere's plasmon needs ε₁ near −3.5 and a small ε₂.", "From 5.50 eV to 7.76 eV, ε₁ is negative for one polarisation and positive for another, and that is the widest of several such stretches. But to count as hyperbolic it has to be larger in size than ε₂ in both, and no such range is 0.05 eV wide. Within that stretch it comes nearest at 6.52 eV, where ε is −1.2 + 5.3i along b and 0.82 + 5.8i perpendicular to the ab plane."]}, "run_times": {"this_property": ["r²SCAN single point with independent-particle optics (8 atoms, 384 k-points, 192-point k-mesh for the optics, 122 bands, k·p interpolation between the k-points): 89 s on 4 vCPUs (AMD EPYC)."]}}